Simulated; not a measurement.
{"formula": "LiCaGaN2", "space_group": "P2_1/c", "property": "elastic stiffness", "method": {"name": "r²SCAN, from the stresses under strains of about 1% with the atoms relaxed, at 0 K", "program": "dft", "known_error": "In our tests of r²SCAN on semiconductors and insulators without moments, the bulk modulus was typically 6% from the measured one (167 crystals), and the shear modulus 4%, mostly too high (57)."}, "notes": ["The constants are the independent ones, in Voigt's notation, with x along a and y in the plane of a and b.", "The first three moduli are a polycrystal's, as Hill's means of Reuss's and Voigt's bounds, and they give the sound speeds and the Debye temperature. The hydrostatic bulk modulus is a single crystal's, in the limit of zero pressure. The minimum conductivity is Cahill's estimate of what vibrations alone would carry in the same solid fully disordered, at high temperature, and isn't the crystal's.", "An elastically stable crystal can still have unstable vibrations.", "The remaining notes are on the crystal's structure and ground state.", "The gap in r²SCAN is typically 20 to 30% too narrow, by our tests."], "structure": {"cell": {"a": 5.77, "b": 6.909, "c": 5.876, "beta": 90.04}, "sites": [["Li", "4e", 0.1317, 0.105, 0.0895], ["Ca", "4e", 0.4778, 0.1269, 0.7573], ["Ga", "4e", 0.1237, 0.6402, 0.0786], ["N", "4e", 0.2209, 0.1111, 0.4299], ["N", "4e", 0.2392, 0.638, 0.402]], "relaxed_in": "r²SCAN", "starting_structure": "a calculated one from the Materials Project"}, "values": {"bulk_modulus_GPa": 115, "shear_modulus_GPa": 91.9, "young_modulus_GPa": 218, "poisson_ratio": 0.18, "elastically_stable": true, "elastic_constants_GPa": {"C11": 235, "C12": 64.9, "C13": 58.2, "C22": 214, "C23": 53.0, "C33": 236, "C44": 95.9, "C55": 98.5, "C66": 101, "C15": 8.6, "C25": 14.8, "C35": -8.2, "C46": 16.6}, "density_g_per_cm3": 4.1, "hydrostatic_bulk_modulus_GPa": 115, "bulk_modulus_bounds_GPa": [115, 115], "shear_modulus_bounds_GPa": [90.7, 93.1], "universal_anisotropy_index": 0.14, "bulk_over_shear_modulus": 1.25, "young_moduli_along_x_y_z_GPa": [207, 188, 213], "linear_compressibilities_along_x_y_z_per_TPa": [2.68, 3.19, 2.84], "longitudinal_sound_speed_km_per_s": 7.61, "transverse_sound_speed_km_per_s": 4.73, "mean_sound_speed_km_per_s": 5.21, "debye_temperature_K": 684, "minimum_lattice_thermal_conductivity_W_per_m_K": 1.8}, "measured": ["Measured on LiCaGaN2 (monoclinic): density 4.042 g/cm³ (173 K, calculated from X-ray cell)."], "ground_state": {"method": "r²SCAN", "program": "dft", "energy_above_hull_meV_per_atom": 0, "magnetic_order": "none"}, "run_times": {"this_property": ["r²SCAN relaxation in a fixed cell for the elastic constants, 2 runs (20 atoms, 90 k-points, 4 steps): 11 to 28 s each on 16 vCPUs.", "r²SCAN relaxation in a fixed cell for the elastic constants, 6 runs (20 atoms, 90 k-points, 4 steps): 23 to 60 s each on 4 vCPUs, summing to 3.9 min.", "Together these used 26 vCPU-minutes."]}}